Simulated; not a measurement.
{"formula": "Sr3Al2P4", "space_group": "C2/c", "property": "infrared spectrum", "method": {"name": "r²SCAN, from the harmonic vibrations at Γ and the Born charges", "program": "dft", "known_error": "In our tests of r²SCAN on 200 measured infrared and Raman lines of 41 crystals, half of the frequencies were within 1.6% and nine in ten within 7%, soft ones worst, but no intensity was compared with a measurement."}, "notes": ["By symmetry, the optical modes are 13Ag + 14Bg, seen in Raman spectra alone; and 12Au + 12Bu, seen in infrared spectra alone.", "The lines are at their harmonic, transverse frequencies. Stability away from Γ wasn't calculated. Intensities are areas, averaged over directions and for a mole of the formula as it's written. A relative one has the largest as 100, and is null where symmetry forbids the line. Brackets give the direction of the field that is absorbed. Only the main shares of the kinetic energy are given. A line with no motion named may still stretch bonds.", "The remaining notes are on the crystal's structure and ground state.", "The gap in r²SCAN is typically 20 to 30% too narrow, by our tests."], "caution": "Some of these results are doubtful; see the notes after them.", "values": {"infrared_active_lines": 24, "strongest_line_cm-1": 385, "its_intensity_km_per_mol": 965, "total_intensity_km_per_mol": 5086, "highest_polar_longitudinal_frequency_cm-1": 429, "lines": [{"frequency_cm-1": 63, "symmetry": "Ag", "relative_intensity": null, "raman_active": true, "kinetic_energy": "Sr 98%"}, {"frequency_cm-1": 74, "symmetry": "Au (∥ b)", "relative_intensity": 0, "raman_active": false, "kinetic_energy": "Sr 95%"}, {"frequency_cm-1": 79, "symmetry": "Bu (⊥ b)", "relative_intensity": 12, "raman_active": false, "kinetic_energy": "Sr 78%"}, {"frequency_cm-1": 81, "symmetry": "Bg", "relative_intensity": null, "raman_active": true, "kinetic_energy": "Sr 98%"}, {"frequency_cm-1": 89, "symmetry": "Ag", "relative_intensity": null, "raman_active": true, "kinetic_energy": "Sr 83%"}, {"frequency_cm-1": 98, "symmetry": "Bg", "relative_intensity": null, "raman_active": true, "kinetic_energy": "Sr 93%"}, {"frequency_cm-1": 98, "symmetry": "Bu (⊥ b)", "relative_intensity": 0, "raman_active": false, "kinetic_energy": "Sr 91%"}, {"frequency_cm-1": 99, "symmetry": "Au (∥ b)", "relative_intensity": 0, "raman_active": false, "kinetic_energy": "Sr 96%"}, {"frequency_cm-1": 112, "symmetry": "Bg", "relative_intensity": null, "raman_active": true, "kinetic_energy": "Sr 85%"}, {"frequency_cm-1": 116, "symmetry": "Bu (⊥ b)", "relative_intensity": 6, "raman_active": false, "kinetic_energy": "Sr 79%"}, {"frequency_cm-1": 118, "symmetry": "Bg", "relative_intensity": null, "raman_active": true, "kinetic_energy": "Sr 92%"}, {"frequency_cm-1": 121, "symmetry": "Au (∥ b)", "relative_intensity": 0, "raman_active": false, "kinetic_energy": "Sr 82%"}, {"frequency_cm-1": 126, "symmetry": "Ag", "relative_intensity": null, "raman_active": true, "kinetic_energy": "Sr 81%"}, {"frequency_cm-1": 128, "symmetry": "Ag", "relative_intensity": null, "raman_active": true, "kinetic_energy": "Sr 96%"}, {"frequency_cm-1": 133, "symmetry": "Bg", "relative_intensity": null, "raman_active": true, "kinetic_energy": "Sr 88%"}, {"frequency_cm-1": 140, "symmetry": "Bu (⊥ b)", "relative_intensity": 28, "raman_active": false, "kinetic_energy": "Sr 50%, P 37%"}, {"frequency_cm-1": 144, "symmetry": "Au (∥ b)", "relative_intensity": 6, "raman_active": false, "kinetic_energy": "P 56%, Al 29%"}, {"frequency_cm-1": 148, "symmetry": "Ag", "relative_intensity": null, "raman_active": true, "kinetic_energy": "P 50%, Al 32%, Sr 18%"}, {"frequency_cm-1": 157, "symmetry": "Bg", "relative_intensity": null, "raman_active": true, "kinetic_energy": "P 90%"}, {"frequency_cm-1": 167, "symmetry": "Ag", "relative_intensity": null, "raman_active": true, "kinetic_energy": "P 76%, Al 22%"}, {"frequency_cm-1": 169, "symmetry": "Au (∥ b)", "relative_intensity": 29, "raman_active": false, "kinetic_energy": "P 63%, Sr 26%"}, {"frequency_cm-1": 169, "symmetry": "Bu (⊥ b)", "relative_intensity": 50, "raman_active": false, "kinetic_energy": "P 44%, Sr 40%, Al 16%"}, {"frequency_cm-1": 182, "symmetry": "Au (∥ b)", "relative_intensity": 4, "raman_active": false, "kinetic_energy": "P 61%, Al 23%, Sr 16%"}, {"frequency_cm-1": 187, "symmetry": "Bu (⊥ b)", "relative_intensity": 0, "raman_active": false, "kinetic_energy": "P 56%, Sr 29%, Al 16%"}, {"frequency_cm-1": 190, "symmetry": "Ag", "relative_intensity": null, "raman_active": true, "kinetic_energy": "P 71%, Al 15%"}, {"frequency_cm-1": 200, "symmetry": "Bg", "relative_intensity": null, "raman_active": true, "kinetic_energy": "P 59%, Al 27%"}, {"frequency_cm-1": 205, "symmetry": "Bu (⊥ b)", "relative_intensity": 6, "raman_active": false, "kinetic_energy": "P 77%, Al 20%"}, {"frequency_cm-1": 211, "symmetry": "Bg", "relative_intensity": null, "raman_active": true, "kinetic_energy": "P 61%, Al 34%"}, {"frequency_cm-1": 234, "symmetry": "Ag", "relative_intensity": null, "raman_active": true, "kinetic_energy": "P 62%, Al 36%"}, {"frequency_cm-1": 236, "symmetry": "Au (∥ b)", "relative_intensity": 7, "raman_active": false, "kinetic_energy": "P 91%"}, {"frequency_cm-1": 242, "symmetry": "Bg", "relative_intensity": null, "raman_active": true, "kinetic_energy": "P 87%"}, {"frequency_cm-1": 249, "symmetry": "Bu (⊥ b)", "relative_intensity": 27, "raman_active": false, "kinetic_energy": "P 84%"}, {"frequency_cm-1": 253, "symmetry": "Au (∥ b)", "relative_intensity": 10, "raman_active": false, "kinetic_energy": "P 70%, Al 28%"}, {"frequency_cm-1": 254, "symmetry": "Bg", "relative_intensity": null, "raman_active": true, "kinetic_energy": "P 55%, Al 39%"}, {"frequency_cm-1": 264, "symmetry": "Ag", "relative_intensity": null, "raman_active": true, "kinetic_energy": "P 79%, Al 17%"}, {"frequency_cm-1": 293, "symmetry": "Bu (⊥ b)", "relative_intensity": 11, "raman_active": false, "kinetic_energy": "P 93%"}, {"frequency_cm-1": 296, "symmetry": "Ag", "relative_intensity": null, "raman_active": true, "kinetic_energy": "P 81%, Al 19%", "motion": "stretches Al–P"}, {"frequency_cm-1": 300, "symmetry": "Au (∥ b)", "relative_intensity": 45, "raman_active": false, "kinetic_energy": "P 79%, Al 21%", "motion": "stretches Al–P"}, {"frequency_cm-1": 306, "symmetry": "Bg", "relative_intensity": null, "raman_active": true, "kinetic_energy": "P 51%, Al 48%", "motion": "stretches Al–P"}, {"frequency_cm-1": 317, "symmetry": "Ag", "relative_intensity": null, "raman_active": true, "kinetic_energy": "P 62%, Al 37%", "motion": "stretches Al–P"}, {"frequency_cm-1": 326, "symmetry": "Bg", "relative_intensity": null, "raman_active": true, "kinetic_energy": "P 79%, Al 21%", "motion": "stretches Al–P"}, {"frequency_cm-1": 355, "symmetry": "Bu (⊥ b)", "relative_intensity": 8, "raman_active": false, "kinetic_energy": "Al 67%, P 32%", "motion": "stretches Al–P"}, {"frequency_cm-1": 356, "symmetry": "Au (∥ b)", "relative_intensity": 26, "raman_active": false, "kinetic_energy": "Al 69%, P 31%", "motion": "stretches Al–P"}, {"frequency_cm-1": 365, "symmetry": "Bg", "relative_intensity": null, "raman_active": true, "kinetic_energy": "Al 63%, P 36%", "motion": "stretches Al–P"}, {"frequency_cm-1": 374, "symmetry": "Bu (⊥ b)", "relative_intensity": 69, "raman_active": false, "kinetic_energy": "Al 58%, P 41%", "motion": "stretches Al–P"}, {"frequency_cm-1": 381, "symmetry": "Ag", "relative_intensity": null, "raman_active": true, "kinetic_energy": "P 56%, Al 44%", "motion": "stretches Al–P"}, {"frequency_cm-1": 382, "symmetry": "Au (∥ b)", "relative_intensity": 81, "raman_active": false, "kinetic_energy": "P 66%, Al 34%", "motion": "stretches Al–P"}, {"frequency_cm-1": 385, "symmetry": "Bu (⊥ b)", "relative_intensity": 100, "raman_active": false, "kinetic_energy": "Al 52%, P 48%", "motion": "stretches Al–P"}, {"frequency_cm-1": 392, "symmetry": "Au (∥ b)", "relative_intensity": 2, "raman_active": false, "kinetic_energy": "Al 61%, P 38%", "motion": "stretches Al–P"}, {"frequency_cm-1": 398, "symmetry": "Ag", "relative_intensity": null, "raman_active": true, "kinetic_energy": "Al 67%, P 32%", "motion": "stretches Al–P"}, {"frequency_cm-1": 410, "symmetry": "Bg", "relative_intensity": null, "raman_active": true, "kinetic_energy": "Al 51%, P 49%", "motion": "stretches Al–P"}]}, "structure": {"cell": {"a": 13.198, "b": 10.184, "c": 6.682, "beta": 91.23}, "sites": [["Sr", "4e", 0, 0.0983, 0.25], ["Sr", "8f", 0.1225, 0.3692, 0.5427], ["Al", "8f", 0.2051, 0.1231, 0.9197], ["P", "8f", 0.1186, 0.3224, 0.0238], ["P", "8f", 0.1609, 0.0789, 0.579]], "relaxed_in": "r²SCAN", "starting_structure": "a calculated one from the Materials Project"}, "ground_state": {"method": "r²SCAN", "program": "dft", "energy_above_hull_meV_per_atom": 0, "magnetic_order": "none"}, "notes_on_the_results": {"notes": ["The second strongest line, at 382 cm⁻¹, is 81% as strong as the strongest, so a small error could make them change places.", "The Born charges, as means over directions and each element's atoms, are 2.46 for Sr, 2.20 for Al and −2.94 for P.", "The remaining notes are on the crystal's structure and ground state.", "Learned potentials relaxed some other structures of this formula and put them higher, and DFT didn't calculate them, so one may still be lower."]}, "run_times": {"this_property": ["r²SCAN DFPT Γ-point phonons, permittivity and Born charges with their ground state (18 atoms, 32 k-points, 64-point k-mesh for the field's response in a reduced basis): 6.8 min on 16 vCPUs (AMD EPYC)."]}}